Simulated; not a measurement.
{"formula": "FeRhCu2", "space_group": "I-4m2", "property": "Bader charges", "method": {"name": "r²SCAN, with Bader's analysis of the density", "program": "our DFT code", "known_error": "In our tests on over 100 crystals, our DFT code's and VASP's mean charges of an element differed by 0.01 e in the median, and by about 0.3 e at most, in perchlorates, where our DFT code's match a calculation with all the electrons."}, "notes": ["A Bader charge is not an oxidation state: in a salt it's usually smaller, and in an alloy it also counts how the atoms share the space.", "Our own script averages the atoms' charges, and gives any maximum of the density on a bond between two like atoms of a non-metal or metalloid to those atoms.", "Electrons between the atoms, as in an electride, count as an atom's unless the density has a maximum there.", "The remaining notes are on the crystal's structure and ground state.", "r²SCAN puts the magnetic metals Cr, Fe and Co too low in energy beside many of their compounds, so one that has been made can seem unstable, most of all where that element is among its competing phases.", "r²SCAN can give a metal moments that are too large, or that the real one lacks, and can choose the wrong order."], "structure": {"cell": {"a": 3.737, "c": 7.09}, "sites": [["Fe", "2a", 0, 0, 0], ["Rh", "2c", 0, 0.5, 0.25], ["Cu", "2b", 0, 0, 0.5], ["Cu", "2d", 0, 0.5, 0.75]], "relaxed_in": "r²SCAN", "starting_structure": "a calculated one from the Alexandria database"}, "values": {"mean_charges_e": {"Fe": 0.61, "Rh": -0.59, "Cu": -0.01}, "mean_basin_volumes_Å3": {"Fe": 10.6, "Rh": 16.1, "Cu": 11.4}}, "ground_state": {"method": "r²SCAN", "program": "our DFT code", "energy_above_hull_meV_per_atom": 89, "magnetic_order": "ferromagnetic"}, "run_times": {"this_property": ["Our DFT code, r²SCAN single point with Bader charges (4 atoms, 4,500 k-points, spin-polarised): 2.4 min on 4 vCPUs (AMD EPYC)."]}}